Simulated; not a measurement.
{"formula": "Ca5Zn2Sb", "space_group": "I4/mcm", "property": "electric field gradients and quadrupole couplings", "method": {"name": "r²SCAN", "program": "dft", "known_error": "In our tests on 74 crystals, none a known magnet or with a U, 83 quadrupole couplings lay typically 10% from the measured ones, but small ones can be far off, and in four salts with nearly degenerate d orbitals Fe's Mössbauer splittings were mostly 1.6 to 3 times too large."}, "notes": ["The gradients are for atoms at rest. Vzz is the tensor's principal value of largest size. A coupling is the size of eQVzz/h, for the isotope's tabulated quadrupole moment Q (Stone, IAEA, INDC(NDS)-0833, 2021). A site's number counts its element's sites in the structure's order.", "Spin–orbit coupling is left out, which can move the gradients at and beside Sb. In our tests it moved some heavy elements' by next to nothing, and Bi's in Bi₂Se₃ by over half.", "The gradients are those of the magnetic state, whose order, uneven filling of the orbitals or slight distortion can give a site a gradient or an asymmetry that the structure's symmetry forbids. Where it makes a site's atoms differ, the largest is given. An NQR line leaves out the hyperfine field of that order, which would split it."], "caution": "Some of these results are doubtful; see the notes after them.", "values": {"sites": {"Ca1": {"Vzz_1e21_V_per_m2": 2.84, "asymmetry": 0.0, "isotope": "43Ca", "quadrupole_coupling_size_MHz": 2.8, "highest_NQR_line_MHz": 0.6}, "Ca2": {"Vzz_1e21_V_per_m2": -0.98, "asymmetry": 0.03, "isotope": "43Ca", "quadrupole_coupling_size_MHz": 0.969, "highest_NQR_line_MHz": 0.208}, "Zn": {"Vzz_1e21_V_per_m2": 1.36, "asymmetry": 0.83, "isotope": "67Zn", "quadrupole_coupling_size_MHz": 4.02, "highest_NQR_line_MHz": 1.09}, "Sb": {"Vzz_1e21_V_per_m2": 3.92, "asymmetry": 0.0, "Vzz_axis": "along c (towards a neighbouring Ca)", "isotope": "121Sb", "quadrupole_coupling_size_MHz": 51.5, "highest_NQR_line_MHz": 15.4}}}, "structure": {"cell": {"a": 7.927, "c": 14.968}, "sites": [["Ca", "4c", 0, 0, 0], ["Ca", "16l", 0.1716, 0.6716, 0.1433], ["Zn", "8h", 0.3864, 0.8864, 0], ["Sb", "4a", 0, 0, 0.25]], "relaxed_in": "r²SCAN", "starting_structure": "a calculated one from the Alexandria database"}, "ground_state": {"method": "r²SCAN", "program": "dft", "energy_above_hull_meV_per_atom": 24, "magnetic_order": "ferromagnetic", "kind_of_order_is_decided_in_this_method": false}, "notes_on_the_results": {"notes": ["By Löwdin's projections, Sb's p orbital along the axis of Vzz holds 1.41 electrons, and the two across it 1.45 each on average. These counts move charge from anions to cations, so they compare only between sites with like neighbours, and to about 0.03 electron. In our tests an imbalance of under 0.2 electron followed the gradient poorly.", "At Ca1, Ca2 and Zn, a coarser mesh of k-points may change the gradient by up to a quarter, or by 0.04 × 10²¹ V/m² where it is small.", "Where the asymmetry is near 1, Vzz's sign and axis say little.", "The remaining notes are on the crystal's structure and ground state.", "The magnetic order is undecided, since the lowest states are too close to rank with confidence. DFT often gives a metal weak moments that the real one lacks, so this one's may not be real."]}, "run_times": {"this_property": ["r²SCAN single point with electric field gradients, 2 runs (16 atoms, spin-polarised): 53 s (200 k-points) and 67 s (432 k-points) on 16 vCPUs (AMD EPYC).", "r²SCAN single point (16 atoms, 200 k-points, spin-polarised): 55 s on 16 vCPUs (AMD EPYC).", "Together these used 47 vCPU-minutes."]}}